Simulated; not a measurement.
{"formula": "Sc2Zr2Co3", "space_group": "I2_13", "property": "Bader charges", "method": {"name": "r²SCAN, with Bader's analysis of the density", "program": "our DFT code", "known_error": "In our tests on over 100 crystals, our DFT code's and VASP's mean charges of an element differed by 0.01 e in the median, and by about 0.3 e at most, in perchlorates, where our DFT code's match a calculation with all the electrons."}, "notes": ["Sites are numbered by element in the order of the structure's list, and are given only where an element's atoms differ by 0.05 e or more.", "A range is over the atoms of one site, which the magnetic order or its distortion makes unlike.", "A Bader charge is not an oxidation state: in a salt it's usually smaller, and in an alloy it also counts how the atoms share the space.", "Our own script averages the atoms' charges, and gives any maximum of the density on a bond between two like atoms of a non-metal or metalloid to those atoms.", "Electrons between the atoms, as in an electride, count as an atom's unless the density has a maximum there.", "The remaining notes are on the crystal's structure and ground state.", "r²SCAN puts the magnetic metals Cr, Fe and Co too low in energy beside many of their compounds, so one that has been made can seem unstable, most of all where that element is among its competing phases."], "caution": "The crystal's structure or ground state is in some doubt; see the notes after the results.", "values": {"mean_charges_e": {"Sc": 1.34, "Zr": 1.26, "Co": -1.73}, "charges_of_unlike_sites_e": {"Co": {"from": -1.76, "to": -1.71}}, "mean_basin_volumes_Å3": {"Sc": 12.3, "Zr": 15.5, "Co": 21.6}}, "structure": {"cell": {"a": 7.842}, "sites": [["Sc", "8a", 0.3126, 0.3126, 0.3126], ["Zr", "8a", 0.0406, 0.0406, 0.0406], ["Co", "12b", 0.2991, 0, 0.25]], "relaxed_in": "r²SCAN", "starting_structure": "a calculated one from the Alexandria database"}, "ground_state": {"method": "r²SCAN", "program": "our DFT code", "energy_above_hull_meV_per_atom": 193, "magnetic_order": "antiferromagnetic", "kind_of_order_is_decided_in_this_method": false}, "notes_on_the_results": {"notes": ["The remaining notes are on the crystal's structure and ground state.", "The magnetic order is undecided, since the lowest states are too close to rank with confidence. DFT often gives a metal weak moments that the real one lacks, so this one's may not be real.", "In its magnetic order, a distortion strains the crystal by up to 0.4% and shifts atoms by up to 0.03 Å, which is averaged out in the structure that is given."]}, "run_times": {"this_property": ["Our DFT code, r²SCAN single point with Bader charges (28 atoms, 256 k-points, spin-polarised): 99 min on 16 vCPUs (Intel Xeon)."]}}